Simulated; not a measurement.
{"formula": "CsCuUSe3", "space_group": "Cmcm", "property": "surface energy and band edges", "of": {"face": "(0 1 0)", "termination": "Cs, with 2 Se at 1.92 Å beneath it as cut"}, "method": {"name": "r²SCAN+rVV10 on a slab", "program": "dft", "known_error": "Magnets with a gap are untested, and on ten faces of other crystals ionisation energies were on average 0.8 eV too low in r²SCAN and 0.4 eV off in HSE06, and up to 1.7 and 1.1 too low."}, "notes": ["The slab was started in the crystal's magnetic order, and no other was tried at the face.", "Its f electrons can settle in other orbitals than the crystal's, which isn't checked directly. In our tests that moved a metal's surface energy by about 0.1 J/m², and made an oxide's far too high.", "The moments are sizes, for each element's outermost atoms, however deep those lie. Each is within a sphere whose radius is about 0.4 of its atom's shortest bond, so a change in that bond at the face changes the value by that alone.", "The cut breaks 18.1 Cs–Se (3.64 Å) bonds per nm², for the two new faces together.", "The slab's atoms weren't shaken in DFT, so any distortion that orders the orbitals at the face may have been missed. In our tests with a U on six faces whose ions have a choice of orbitals, shaking lowered two surface energies, by 12 and 23%.", "The slab is bare and stoichiometric. A learned potential (PET-OMat) chose its cut and starting positions, from which r²SCAN+rVV10 relaxed it, with its middle held. A reconstruction may have been missed.", "The remaining notes are on the crystal's structure and ground state.", "A partly filled 5f shell has several states in r²SCAN, and a calculation can end in one that is up to 0.1 eV per atom above the lowest, with another gap and another ranking of the magnetic orders.", "The ground state's moments on uranium are the spins alone, without the orbital moments that spin–orbit coupling brings. The real moments on uranium, and their order, may be quite different, or they may vanish.", "r²SCAN puts the filled 5f levels of uranium too high and the empty ones too low, so the real gap may be much wider than r²SCAN's.", "With spin–orbit coupling a gap in r²SCAN+rVV10 is usually too narrow, so it needn't be nearer the real one than the gap without.", "r²SCAN+rVV10 can choose the wrong magnetic order, or give one to a crystal that really has none."], "caution": "Some of these results are doubtful; see the notes after them.", "values": {"surface_energy_J_per_m2": 0.49, "ionisation_energy_eV": 2.41, "electron_affinity_eV": 1.97, "tensile_surface_stress_averaged_over_directions_N_per_m": -0.2, "outer_atoms_move_out_from_slab_middle_A": {"Cs": -0.35}, "moment_within_spheres_of_topmost_atoms_μB": {"U": 2.0}, "their_moment_within_spheres_in_the_crystal_μB": {"U": 2.01}}, "structure": {"cell": {"a": 4.11, "b": 15.735, "c": 10.737}, "sites": [["Cs", "4c", 0, 0.259, 0.25], ["Cu", "4c", 0, 0.5358, 0.25], ["U", "4a", 0, 0, 0], ["Se", "4c", 0, 0.9456, 0.25], ["Se", "8f", 0, 0.3808, 0.5603]], "relaxed_in": "r²SCAN+rVV10", "starting_structure": "a measured one from the Crystallography Open Database", "slab": {"atoms": 36, "thickness_A": 23.6, "surface_cell": {"a": 4.11, "b": 10.74, "gamma": 90.0}}}, "ground_state": {"method": "r²SCAN+rVV10", "program": "dft", "energy_above_hull_meV_per_atom": 0, "magnetic_order": "ferromagnetic", "kind_of_order_is_decided_in_this_method": false}, "notes_on_the_results": {"notes": ["Those differ slightly, which adds to the error of any difference between the runs, and can by itself fail a check.", "A calculation of the band edges in HSE06 failed.", "The values leave out spin–orbit coupling, which takes the crystal's gap from 0.44 to 0.31 eV, and can move both band edges.", "Another cut of this face gives 0.41 J/m².", "The remaining notes are on the crystal's structure and ground state.", "The magnetic order is undecided, since the lowest states are too close to rank with confidence."]}, "run_times": {"this_property": ["The learned potential PET-OMat, first guess at the structure, which DFT may not use (12 atoms): 9 s on 4 vCPUs (AMD EPYC).", "The learned potential PET-OMat, screening and relaxations of candidate slabs, 3 runs (at most 96 atoms): from 27 s (1 face) to 5.3 min (14 faces) on 16 vCPUs, summing to 6.4 min.", "r²SCAN+rVV10 relaxation in a fixed cell, 10 runs (spin-polarised, cell with vacuum): from 47 s (36 atoms, 18 k-points, 2 steps) to 4.6 min (48 atoms, 27 k-points, 5 steps) on 16 vCPUs, summing to 20 min.", "r²SCAN+rVV10 single point, 18 runs (spin-polarised): from 15 s (12 atoms, 105 k-points) to 17 min (24 atoms, 98 k-points, cell with vacuum) on 16 vCPUs, summing to 49 min.", "r²SCAN+rVV10 single point with band energies, 3 runs (spin-polarised): from 10 s (12 atoms, 81 k-points, bands at 1 k-point) to 89 s (36 atoms, 21 k-points, bands at 21 k-points, cell with vacuum) on 16 vCPUs (AMD EPYC), summing to 2.9 min.", "r²SCAN+rVV10 single point with band energies (12 atoms, 24 k-points, bands at 1 k-point, spin-polarised): 60 s on 4 vCPUs (Intel Xeon).", "HSE06 single point with band energies, 2 runs (12 atoms, 24 k-points, bands at 2 k-points, spin-polarised): 14 to 23 min each on 16 vCPUs (AMD EPYC).", "PBEsol+U single point, 2 runs (12 atoms, 10 k-points, spin-polarised): 12 s to 3.4 min each on 4 vCPUs (AMD EPYC).", "PBEsol+U search for the lowest filling of the orbitals (12 atoms, 10 k-points, spin-polarised, light settings): 4.6 min on 4 vCPUs (AMD EPYC).", "r²SCAN+rVV10 single point (24 atoms, 8 k-points, spin-polarised, cell with vacuum): 1.8 min on 16 vCPUs (AMD EPYC).", "r²SCAN+rVV10 single point, 3 runs (spin-polarised, cell with vacuum): from 27 min (72 atoms, 4 k-points) to 3.0 h (108 atoms, 24 k-points) on 32 vCPUs (Intel Xeon), summing to 4.2 h.", "HSE06 single point, 2 runs (spin-polarised, cell with vacuum): 94 min (12 atoms, 15 k-points) and 4.5 h (24 atoms, 8 k-points) on 16 vCPUs (AMD EPYC).", "HSE06 single point, unfinished, 2 runs (24 atoms, spin-polarised, cell with vacuum): 5.0 h (8 k-points) and 5.0 h (10 k-points) on 16 vCPUs (AMD EPYC).", "r²SCAN+rVV10 relaxation in a fixed cell, 3 runs (spin-polarised, cell with vacuum): from 42 min (72 atoms, 12 k-points, 3 steps) to 2.3 h (108 atoms, 12 k-points, 5 steps) on 32 vCPUs (Intel Xeon), summing to 4.3 h.", "r²SCAN+rVV10 single point with band energies (108 atoms, 24 k-points, bands at 12 k-points, spin-polarised, cell with vacuum): 3.2 h on 32 vCPUs (Intel Xeon).", "HSE06 single point, with its SCF unconverged, 2 runs (72 atoms, 4 k-points, spin-polarised, cell with vacuum): 98 min to 1.9 h each on 32 vCPUs (Intel Xeon).", "Together these used 778 vCPU-hours.", "These runs were for 5 cuts of its faces together."]}}